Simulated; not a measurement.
{"formula": "KIBr4", "space_group": "I4/mcm", "property": "effective masses", "method": {"name": "r²SCAN+rVV10 without spin–orbit coupling or phonons, as the bare bands' conductivity masses, averaged over each edge's carriers at 300 K", "program": "The DFT code and BoltzTraP2 26.3.1", "known_error": "We have no test on bands as narrow as its holes', whose masses depend strongly on the functional, and whose real carriers often hop as small polarons, while in our tests the electrons' masses of 12 semiconductors were 8% off HSE06's."}, "notes": ["A carrier's mass is the harmonic mean over directions.", "The distance to the next band is the least at one k-point, among the states within 0.1 eV of the edge.", "Spin–orbit coupling on its heavy atoms can change the masses markedly.", "Coordinates of k are in the reciprocal axes of the conventional cell.", "The remaining notes are on the crystal's structure and ground state.", "The gap of a halide in r²SCAN+rVV10 is typically 25 to 35% too narrow, by our tests.", "With spin–orbit coupling a gap in r²SCAN+rVV10 is usually too narrow, so it needn't be nearer the real one than the gap without."], "caution": "Some of these results are doubtful; see the notes after them.", "structure": {"cell": {"a": 7.869, "c": 13.839}, "sites": [["K", "4a", 0, 0, 0.25], ["I", "4d", 0, 0.5, 0], ["Br", "16l", 0.1738, 0.6738, 0.1355]], "relaxed_in": "r²SCAN+rVV10", "starting_structure": "a calculated one from the Alexandria database"}, "values": {"electron_mass_mₑ": 0.58, "electron_masses_by_direction_mₑ": {"in the ab plane": 0.95, "along c": 0.33}, "electron_density_of_states_mass_mₑ": 1.8, "effective_density_of_conduction_states_at_300_K_per_cm3": 6.3e+19, "conduction_bottom_at": "zone-boundary point k = (0.5, 0.5, 0)", "distance_to_the_next_conduction_band_eV": 0.0, "hole_mass_mₑ": 8.5, "hole_masses_by_direction_mₑ": {"in the ab plane": 13, "along c": 5.0}, "hole_density_of_states_mass_mₑ": 17, "effective_density_of_valence_states_at_300_K_per_cm3": 1.8e+21, "valence_top_at": "near k = (0.22, 0.22, 0.64)", "distance_to_the_next_valence_band_eV": 0.0}, "ground_state": {"method": "r²SCAN+rVV10", "program": "dft", "energy_above_hull_meV_per_atom": 0, "magnetic_order": "none"}, "notes_on_the_results": {"notes": ["HSE06 puts the valence top at zone-boundary point k = (0, 0, 1), so the holes' masses may differ from these."]}, "run_times": {"this_property": ["r²SCAN+rVV10 single point with band energies, 2 runs (12 atoms, 3×3×3 k-mesh): 6 s (bands at 1 k-point) and 22 s (bands at 20 k-points) on 4 vCPUs (Intel Xeon).", "r²SCAN+rVV10 single point with band energies, 5 runs (12 atoms, 3×3×3 k-mesh): from 16 s (bands at 128 k-points) to 31 s (bands at 320 k-points) on 16 vCPUs (Intel Xeon), summing to 2.1 min.", "BoltzTraP2, band interpolation and Boltzmann transport (12 atoms, 10 bands, 634 irreducible k-points): 18 s on 4 vCPUs (AMD EPYC).", "Together these used 36 vCPU-minutes."]}}